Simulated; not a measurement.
{"material": "amorphous Si₇₈Mg₁₅Y₇ oxide", "family": "silicate, aluminate and oxynitride glasses", "design": {"Al": 0, "Mg": 15, "Sr": 0, "La": 0, "Y": 7, "Sc": 0, "Ta": 0, "Ti": 0, "nitrogen": 0}, "nominal_atomic_percent": {"Si": 27.71, "Mg": 5.33, "Y": 2.49, "O": 64.48}, "method": "A learned potential (a NEP fitted to r²SCAN) cooled 16 melts of about 401 atoms from 4054 K at 7 K/ps in LAMMPS. Anions were kept from pairing in the melts, and any percentage of N in the name is of the anions. The densities and neighbours are the potential's, at 300 K, over the 16 that stayed amorphous. The mean coordination counts the anions around a cation, which lie within 2.7 Å of Mg, 2.1 Å of Si and 3 Å of Y. The neighbours are counted in the same way. The rest are means over small cells, which the potential quenched faster. r²SCAN in the DFT code relaxed the atoms without spin, in a cell whose volume the potential had set, and HSE06 was run on the result. A gap lies between a cell's highest filled and lowest empty levels at Γ, so tail and defect states count. The formation energy is from the elements' crystals and O₂ and N₂ molecules, with no correction. The quench is many orders of magnitude faster than any real melt's, and the glass has no hydrogen or pores, so a deposited film may be denser or lighter. This composition may crystallise or unmix when it is really melted.", "check_against_measurements": {"summary": "This method's density was compared with 56 measurements on bulk silicate, aluminate and oxynitride glasses, of which 23 were new after the potential's last refit. It was 4% low on average and 11% low at worst, in the only glass with Ta, and a change between two glasses was off by 3.7% (root mean square). Only one glass had Ti, and every one with nitrogen also had Mg, Sr, Sc, Y or La. The number density is the same quantity over the known mean mass, so it has the same errors. No deposited film was compared, and nor was any gap, formation energy or coordination number.", "properties": {"density": {"bar": "met", "least_change_taken_as_resolved": "8%"}, "number density": {"bar": "met", "least_change_taken_as_resolved": "8%"}}}, "density_g_per_cm3": {"mean": 2.481, "standard_error": 0.011}, "atoms_per_nm3": {"mean": 69.13, "standard_error": 0.317}, "mean_coordination": {"mean": 4.224, "standard_error": 0.006}, "formation_energy_ev_per_atom": {"mean": -2.971, "standard_error": 0.006}, "r2scan_gap_ev": {"mean": 4.699, "standard_error": 0.111}, "hse06_gap_ev": {"mean": 5.78, "standard_error": 0.117}, "each_glass_density_g_per_cm3": [2.431, 2.445, 2.582, 2.514, 2.533, 2.49, 2.481, 2.493, 2.478, 2.444, 2.503, 2.522, 2.41, 2.482, 2.417, 2.465], "neighbours": {"Mg": {"O": {"number": 4.534, "distance_angstrom": 2.079}}, "Si": {"O": {"number": 4.001, "distance_angstrom": 1.627}}, "Y": {"O": {"number": 6.037, "distance_angstrom": 2.348}}}, "small_cells": {"asked": 6, "relaxed": 6, "with_hse06": 6, "whose_relaxation_ended_early": 0, "with_crystalline_order": 0}, "run_times": ["a learned potential's quench at 7 K/ps in LAMMPS, 4 melts to a run, 4 runs (400 to 402 atoms): 3,198 to 3,326 s each on 4 vCPUs (AMD EPYC).", "a learned potential's quench of 6 small cells in LAMMPS (79 atoms): 176 s on 4 vCPUs (AMD EPYC).", "r²SCAN relaxation, 6 runs (79 to 81 atoms): 30 to 92 s each on 16 vCPUs (Intel Xeon).", "r²SCAN single point, 6 runs (79 to 81 atoms): 7 to 15 s each on 16 vCPUs (AMD EPYC, Intel Xeon).", "HSE06 single point, 6 runs (79 to 81 atoms): 22 to 43 s each on 16 vCPUs (Intel Xeon)."]}